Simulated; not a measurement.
{"formula": "La2Co4GaGe3", "space_group": "P-4m2", "property": "electric field gradients and quadrupole couplings", "method": {"name": "r²SCAN", "program": "dft", "known_error": "In our tests on 74 crystals, none a known magnet or with a U, 83 quadrupole couplings lay typically 10% from the measured ones, but small ones can be far off, and in four salts with nearly degenerate d orbitals Fe's Mössbauer splittings were mostly 1.6 to 3 times too large."}, "notes": ["The gradients are for atoms at rest. Vzz is the tensor's principal value of largest size. A coupling is the size of eQVzz/h, for the isotope's tabulated quadrupole moment Q (Stone, IAEA, INDC(NDS)-0833, 2021). A site's number counts its element's sites in the structure's order.", "The gradients are those of the magnetic state, whose order, uneven filling of the orbitals or slight distortion can give a site a gradient or an asymmetry that the structure's symmetry forbids. Where it makes a site's atoms differ, the largest is given. An NQR line leaves out the hyperfine field of that order, which would split it.", "The remaining notes are on the crystal's structure and ground state.", "r²SCAN puts the magnetic metals Cr, Fe and Co too low in energy beside many of their compounds, so one that has been made can seem unstable, most of all where that element is among its competing phases.", "r²SCAN can give a metal moments that are too large, or that the real one lacks, and can choose the wrong order."], "caution": "The crystal's structure or ground state is in some doubt; see the notes after the results.", "values": {"sites": {"La": {"Vzz_1e21_V_per_m2": 3.6, "asymmetry": 0.41, "isotope": "139La", "quadrupole_coupling_size_MHz": 18.0, "highest_NQR_line_MHz": 3.78}, "Co1": {"Vzz_1e21_V_per_m2": 1.76, "asymmetry": 0.33, "isotope": "59Co", "quadrupole_coupling_size_MHz": 17.8, "highest_NQR_line_MHz": 3.78}, "Co2": {"Vzz_1e21_V_per_m2": 1.65, "asymmetry": 0.37, "isotope": "59Co", "quadrupole_coupling_size_MHz": 16.7, "highest_NQR_line_MHz": 3.53}, "Co3": {"Vzz_1e21_V_per_m2": 1.1, "asymmetry": 0.41, "isotope": "59Co", "quadrupole_coupling_size_MHz": 11.2, "highest_NQR_line_MHz": 2.36}, "Ga": {"Vzz_1e21_V_per_m2": -6.01, "asymmetry": 0.04, "Vzz_axis": "along c", "isotope": "69Ga", "quadrupole_coupling_size_MHz": 24.8, "highest_NQR_line_MHz": 12.4}, "Ge1": {"Vzz_1e21_V_per_m2": -7.87, "asymmetry": 0.21, "isotope": "73Ge", "quadrupole_coupling_size_MHz": 37.3, "highest_NQR_line_MHz": 6.2}, "Ge2": {"Vzz_1e21_V_per_m2": -0.76, "asymmetry": 0.42, "isotope": "73Ge", "quadrupole_coupling_size_MHz": 3.61, "highest_NQR_line_MHz": 0.593}}}, "structure": {"cell": {"a": 4.17, "c": 9.956}, "sites": [["La", "2g", 0, 0.5, 0.252], ["Co", "1a", 0, 0, 0], ["Co", "1b", 0.5, 0.5, 0], ["Co", "2g", 0, 0.5, 0.6278], ["Ga", "1c", 0.5, 0.5, 0.5], ["Ge", "1d", 0, 0, 0.5], ["Ge", "2g", 0, 0.5, 0.8737]], "relaxed_in": "r²SCAN", "starting_structure": "a guess, made by putting other elements into a known structure and scaling its cell"}, "ground_state": {"method": "r²SCAN", "program": "dft", "energy_above_hull_meV_per_atom": 92, "magnetic_order": "antiferromagnetic"}, "notes_on_the_results": {"notes": ["By Löwdin's projections, Ga's p orbital along the axis of Vzz holds 0.88 electrons, and the two across it 0.71 each on average. These counts move charge from anions to cations, so they compare only between sites with like neighbours, and to about 0.03 electron. In our tests an imbalance of under 0.2 electron followed the gradient poorly.", "At La, Co1, Co2, Co3, Ge1 and Ge2, a coarser mesh of k-points may change the gradient by up to a quarter, or by 0.04 × 10²¹ V/m² where it is small.", "The remaining notes are on the crystal's structure and ground state.", "In its magnetic order, a distortion strains the crystal by up to 0.4% and shifts atoms by up to 0.05 Å, which is averaged out in the structure that is given."]}, "run_times": {"this_property": ["r²SCAN single point with electric field gradients, 2 runs (20 atoms, spin-polarised): 6.8 min (280 k-points) and 14 min (560 k-points) on 16 vCPUs (AMD EPYC).", "r²SCAN single point (20 atoms, 280 k-points, spin-polarised): 7.4 min on 16 vCPUs (AMD EPYC).", "Together these used 7.5 vCPU-hours."]}}